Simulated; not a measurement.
{"formula": "Ca4Al6O13", "space_group": "I-43m", "property": "point defect", "of": {"defect": "interstitial Al"}, "method": {"name": "r²SCAN supercell at one k-point, searched from several starting structures in PBEsol, corrected for its size, and set against HSE06's band edges", "program": "VASP 6.6.1, with our DFT code for the band edges and the permittivity, and pydefect 0.10.1 for the correction", "known_error": "This sort of defect wasn't checked systematically, but donors' levels deeper than 0.1 eV were 0.4 eV from measured ones on average, and anion vacancies' 0.6 eV; formation energies were 0.5 eV off for Schottky and Frenkel pairs, nearly all in halides, and a like calculation of neutral oxygen vacancies was 0.8 eV off."}, "notes": ["Charges from +3 to +1 were calculated, in a supercell of 92 atoms whose images lie 12.4 Å apart. There, at one mean-value k-point, away from Γ, VASP relaxed ten defect structures with PBEsol, and then, with r²SCAN, the best at each charge that the defect held. A relaxation stops, often at its first step in the second functional, once it is predicted to gain under 4 meV more in the first or 8 meV in the second, and that gain is counted. One that runs out of steps may have up to 50 meV left. The size correction (after Kumagai and Oba) uses a static permittivity of 6.4.", "The remaining notes are on the crystal's structure and ground state.", "The gap in r²SCAN is typically 20 to 30% too narrow, by our tests."], "caution": "Some of these results are doubtful; see the notes after them.", "structure": {"cell": {"a": 8.795}, "sites": [["Ca", "8c", 0.1538, 0.1538, 0.1538], ["Al", "12d", 0.25, 0.5, 0], ["O", "2a", 0, 0, 0], ["O", "24g", 0.1397, 0.1397, 0.4101]], "relaxed_in": "r²SCAN", "starting_structure": "a calculated one from the Materials Project"}, "values": {"host_band_gap_eV": 5.56, "stable_charges": null, "transition_levels": [{"charges": "+3/+2", "above_valence_band_eV": null, "below_conduction_band_eV": null}, {"charges": "+2/+1", "above_valence_band_eV": null, "below_conduction_band_eV": null}, {"charges": "+1/0", "above_valence_band_eV": null, "below_conduction_band_eV": null}], "formation_energy_with_fermi_level_at_valence_band_top_eV": {"+3": -9.12, "+2": null, "+1": -2.01, "0": null}, "formation_energy_with_fermi_level_in_mid_gap_eV": null, "growth_for_these_energies": {"favours_the_defect": "most", "chemical_potentials_from_elements_at_0_K_eV": {"Al": -0.07}, "in_equilibrium_with": ["the phases into which the crystal would decompose, in its place", "solid CaAl₂O₄ from the Materials Project", "solid CaAl₂ from the Materials Project"]}, "opposite_growth": {"chemical_potentials_from_elements_at_0_K_eV": {"Al": -6.75}, "in_equilibrium_with": ["the phases into which the crystal would decompose, in its place", "O₂ gas at 1000 K and 1 bar", "solid Ca₅Al₆O₁₄ from the Materials Project"], "adds_to_formation_energy_eV": 6.67}, "unpaired_electrons": {"+3": 0, "+2": 1, "+1": 0}}, "ground_state": {"method": "r²SCAN", "program": "our DFT code", "energy_above_hull_meV_per_atom": 38, "magnetic_order": "none"}, "notes_on_the_results": {"notes": ["Aligned by the mean electrostatic potential, HSE06's valence-band top lies 0.78 eV below r²SCAN's, and its conduction-band bottom 0.28 eV above r²SCAN's, whose gap is 4.50 eV with the supercell's settings. Unless it is said below, a deep level stays put while those edges move, so its depth changes by that edge's shift.", "The charges' crossing (+3/+1) lies 3.55 eV above the valence-band top. The level (+1/0) isn't settled: at a charge of 0, its electron might trap itself in so polar a crystal, and no distortion that would trap it was calculated. It isn't known whether the defect can turn negative.", "At a charge of +3, it has 4 O at 1.74 to 1.85 Å, and one O atom has moved 1.3 Å towards it. At a charge of +1, it has 3 O at 1.87 to 1.98 Å, and one Ca atom has moved 1.2 Å away from it. At a charge of +2 the defect has the localised electron. 31% of its orbital is on one Ca, with 13% on one O and 30% in all on three more Ca nearby. The first Ca's 4 bonds to O, of 2.17 to 2.87 Å, lengthen by between 0.02 and 0.15 Å.", "These energies put the crystal 38 meV per atom above its competing phases of other formulas, so it is taken as level with them, which narrows the chemical potentials' range or fixes them. From its element at 0 K, whatever else that would form, it costs 0.07 eV less.", "The following capture's numbers are only for information, and aren't settled, since the energy of one of its two charges isn't. At a charge of +2 the defect can capture a hole from the valence-band top, which frees 2.69 eV. The atoms then move, by 3.5 amu^½ Å in mass-weighted distance, and give 1.05 eV to phonons, so the emission peaks at 1.63 eV. Of that relaxation, 0.45 eV is the correction for the cell's size, mostly for the ions' polarisation beyond it. The motion and its forces are only those within the cell. By the forces that set off that motion, the phonons' mean energy is 51 meV, and so the Huang–Rhys factor is 21. That makes the band 0.55 eV wide at half its height in the cold, and 0.63 eV at 300 K. The two states' parabolas cross 0.63 eV up, which is the classical barrier to capture without light. Any error in HSE06's gap passes into these energies.", "These further numbers aren't settled. With a calculated band mass of 0.48 free-electron masses, a hydrogen-like model would bind the electron at a charge of 0 by roughly 0.16 eV.", "At a charge of +2 the electron is loosely trapped. In our tests such ones came out up to 1.1 eV deeper than in HSE06, so that charge's energy and levels aren't settled. That charge may be the lowest in mid-gap, so the energy there isn't settled.", "These numbers aren't settled, and are only for information. The charges that came out stable are +3, +2, +1 and 0. With the Fermi level at the valence-band top, the formation energy came out at −6.43 eV at a charge of +2 and 3.39 eV or less at 0. A bound isn't a run's energy, but that of the next charge with a weakly bound carrier added. A localised carrier's energy is from an orbital of the distorted cell without it, and moves with its band edge from r²SCAN to HSE06. Counted from the valence-band top, the runs put the level (+3/+2) at 2.69 eV and the level (+2/+1) at 4.42 eV. In mid-gap the formation energy came out at −0.87 eV.", "O₂ is taken as no richer than at 1000 K and 1 bar, and all else is at 0 K. With the Fermi level less than 3.04 eV above the valence-band top its energy is below zero, so it would form until it had pushed the Fermi level back.", "The size correction reaches 2.9 eV, so the energy at a charge of +3 is less sure. Only its likeliest places were calculated, so a lower one may have been missed. Only the nearest neighbours are listed, so longer bonds may be left out. HSE06 often makes so wide a gap too narrow, by a few tenths of an eV or, in the widest, by over 2 eV, so levels may lie further from one edge or both than is given, and one just inside the true gap may be missed. The edges' error also passes into the formation energies of charged states, and of those with a shallow or localised carrier.", "The remaining notes are on the crystal's structure and ground state.", "Learned potentials relaxed some other structures of this formula and put them higher, and DFT didn't calculate them, so one may still be lower."]}, "run_times": {"this_property": ["Our DFT code, r²SCAN single point (23 atoms, 3×3×3 k-mesh): 8 s on 4 vCPUs (AMD EPYC).", "Our DFT code, HSE06 single point with band energies (23 atoms, 3×3×3 k-mesh, bands at 1 k-point): 30 s on 16 vCPUs (AMD EPYC).", "Our DFT code, r²SCAN single point with band energies (23 atoms, 4×4×4 k-mesh, bands at 4 k-points): 10 s on 4 vCPUs (AMD EPYC).", "Our DFT code, r²SCAN DFPT Γ-point phonons, permittivity and Born charges with their ground state (23 atoms, 3×3×3 k-mesh, further k-points of its own for the field's response): 35 s on 16 vCPUs (AMD EPYC).", "pydefect, finite-size charge corrections, 19 runs: 2 to 4 s each on 4 vCPUs, summing to 50 s.", "Its runs, timed or not, include those on the perfect crystal, and any on an element, but not those behind its hull of competing phases."]}}